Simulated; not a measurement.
{"formula": "MnZr(AsO4)2", "space_group": "I-4m2", "property": "magnetic ordering temperature, exchange couplings and magnons", "method": {"name": "r²SCAN+U (U = 1.7 eV on Mn) fit to collinear orders' energies, with a classical Monte Carlo", "program": "The DFT code and UppASD 6.0.2", "known_error": "On oxides and fluorides with a U it was mostly too low, and came within a quarter of the measured ordering temperature for 7 of 9 in our first test but only 1 of 11 in a second, where it gave 0.1 to 2 times the measured one, and it was far too high for a ferromagnetic iodide."}, "notes": ["The couplings are from the energies of collinear orders, with the relaxed crystal held. 6 runs were made, in cells of up to 24 atoms. The k-meshes have 32 to 36 points.", "They are fitted to E = −Σ J e·e over pairs of unit vectors, so a positive J favours parallel spins. There are 3 couplings, out to 6.8 Å, which take in those of longer bonds. They have as many terms as there are energies, so nothing tests the fit.", "The magnons are from linear spin-wave theory without anisotropy.", "The Curie–Weiss temperature is much rougher than an ordering temperature, and can have the wrong sign where couplings compete.", "A coupling's neighbours are the number of such pairs that an atom of its first site has, on average.", "With the same couplings, quantum spins S would have mean-field and Curie–Weiss temperatures (S + 1)/S times as large as these classical ones.", "With a U the couplings and magnons may still be too strong. Classical spins order too low, which can hide that in the temperature.", "The remaining notes are on the crystal's structure and ground state.", "In our tests on oxides of divalent Mn or Ni, the gap in r²SCAN with a U was mostly too narrow, by up to 1.8 eV.", "r²SCAN+U can choose the wrong magnetic order, or give one to a crystal that really has none."], "values": {"neel_temperature_K": 7.8, "mean_field_temperature_K": 14, "curie_weiss_temperature_K": -18, "model_keeps_the_order": true, "magnon_bandwidth_meV": 1.7, "fastest_magnon_speed_km_per_s": 1.2, "slowest_magnon_speed_km_per_s": 0.17, "mean_spins_with_what_they_induce_μB": {"Mn": 5.0}, "chief_couplings": [{"pair": "Mn–Mn", "distance_Å": 5.7, "neighbours": 8, "spins": "half opposed", "J_meV": -0.13}, {"pair": "Mn–Mn", "distance_Å": 6.15, "neighbours": 2, "spins": "parallel", "J_meV": 0.03}, {"pair": "Mn–Mn", "distance_Å": 6.79, "neighbours": 4, "spins": "opposed", "J_meV": -0.92}]}, "structure": {"cell": {"a": 6.79, "c": 6.148}, "sites": [["Mn", "2a", 0, 0, 0], ["Zr", "2c", 0, 0.5, 0.25], ["As", "2b", 0, 0, 0.5], ["As", "2d", 0, 0.5, 0.75], ["O", "8i", 0.191, 0, 0.6742], ["O", "8i", 0.3173, 0, 0.0628]], "relaxed_in": "r²SCAN+U (U = 1.7 eV on Mn)", "starting_structure": "a calculated one from the Alexandria database"}, "ground_state": {"method": "r²SCAN+U", "program": "dft", "energy_above_hull_meV_per_atom": 0, "magnetic_order": "antiferromagnetic"}, "notes_on_the_results": {"notes": ["All of one atom's couplings add up to: Mn +3.73 meV. In such a sum each counts as positive where it favours this order. In the model, parallel spins lie 4.2 meV per spin above this order, with the structure held.", "In the model this order is stable against every small turn, so no spiral, canting or other order lies lower."]}, "run_times": {"this_property": ["r²SCAN+U single point, 6 runs (24 atoms, spin-polarised): from 24 s to 34 s (both of those: 32 k-points) on 4 vCPUs (AMD EPYC), summing to 3.0 min.", "UppASD, classical Heisenberg Monte Carlo temperature scan with the model's ground state and spin waves (2 spins and 14 couplings per cell, supercells of some thousands of spins): 18 s on 16 vCPUs (Intel Xeon).", "Together these used 17 vCPU-minutes."]}}